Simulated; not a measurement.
{"formula": "Pd3PtTe8", "space_group": "C2/m", "property": "relaxed structure and formation energy", "method": {"name": "r²SCAN+rVV10", "program": "our DFT code", "known_error": "On layered crystals in our tests, it missed measured formation enthalpies by 0.08 eV per atom and volumes by 1.9% on average. Its competing phases and elements may have used any of our builds. Put on one zero, their energies agreed within 0.13 meV per atom in nine of ten, but about one magnetic run in fifty ended in another state."}, "notes": ["A learned potential took the relaxation's first steps, and DFT finished it. No distortion of lower symmetry was looked for, except any that an order of spins or orbitals brings, so the crystal may be unstable against one.", "The values with spin–orbit coupling rest on a further run, with no atom moved. All the others leave it out. In our tests on six compounds, our DFT code and VASP differed by 0.01 eV per atom on average in the coupling's effect on the formation energy.", "The hull is built from a list of measured and predicted phases of these elements, in the same method. Most of those were relaxed by a learned potential and then loosely by DFT, which in a few left the potential's cell as it was.", "In our tests the cohesive energies of 22 transition metals missed by 0.4 eV per atom on average, and a compound carries its elements' errors in proportion.", "The states at the Fermi level are averaged over about 0.1 eV.", "A label such as Pd1 counts that element's sites, in the structure's order.", "The formation energy is relative to fcc Pd (ferromagnetic in r²SCAN+rVV10, unlike the real metal; the moments lower that metal by about 10 meV per Pd atom), fcc Pt and trigonal Te.", "Our list of phases has no other structure of this formula, so none was compared."], "values": {"formation_energy_eV_per_atom": -0.368, "energy_above_hull_meV_per_atom": 1, "cohesive_energy_eV_per_atom": 3.66, "band_gap_eV": 0.0, "states_at_fermi_level_per_eV_per_atom": 0.47, "unenhanced_sommerfeld_coefficient_mJ_per_K2_per_mol_of_atoms": 1.12, "density_g_per_cm3": 8.65, "volume_Å3_per_atom": 24.57, "magnetic_order": "none", "formation_energy_with_spin_orbit_eV_per_atom": -0.358, "band_gap_with_spin_orbit_eV": 0.0, "states_at_fermi_level_with_spin_orbit_per_eV_per_atom": 0.49, "dimensions_of_bonding": 2, "is_polar": false, "nearest_neighbours_Å": {"Pt–Te": 2.69, "Pd–Te": 2.7}, "neighbours": {"Pd1": "6 Te (2 at 2.71 and 4 at 2.72 Å) [PdTe₆ octahedron, angles 83 to 97°]", "Pd2": "6 Te (2 at 2.70, 2 at 2.72 and 2 at 2.73 Å) [PdTe₆ octahedron, angles 83 to 97°]", "Pt": "6 Te (2 at 2.69 and 4 at 2.70 Å) [PtTe₆ octahedron, angles 83 to 97°]", "Te1": "3 Pd (1 at 2.71 and 2 at 2.72 Å)", "Te2": "1 Pt at 2.69 Å and 2 Pd at 2.70 Å", "Te3": "1 Pt at 2.70 Å and 2 Pd at 2.72 and 2.73 Å"}, "lowest_mixture_of_other_formulas": [{"formula": "PdTe2", "space_group": "P-3m1", "share_of_atoms": 0.625, "formation_energy_eV_per_atom": -0.349, "structure_is_from": "the Materials Project"}, {"formula": "PdPt2Te6", "space_group": "P-31m", "share_of_atoms": 0.375, "formation_energy_eV_per_atom": -0.401, "structure_is_from": "Alexandria"}], "energy_above_that_mixture_meV_per_atom": 1}, "structure": {"cell": {"a": 10.38, "b": 8.097, "c": 8.725, "beta": 126.49}, "sites": [["Pd", "2a", 0, 0, 0], ["Pd", "4f", 0.25, 0.25, 0.5], ["Pt", "2b", 0, 0.5, 0], ["Te", "4i", 0.0331, 0, 0.3322], ["Te", "4i", 0.4629, 0, 0.668], ["Te", "8j", 0.2155, 0.2514, 0.1645]], "relaxed_in": "r²SCAN+rVV10", "before_relaxation": {"source": "a calculated one from the Alexandria database", "space_group": "C2/m", "cell": {"a": 10.461, "b": 8.191, "c": 8.811, "beta": 126.18}, "sites": [["Pd", "2a", 0, 0, 0], ["Pd", "4f", 0.25, 0.25, 0.5], ["Pt", "2b", 0, 0.5, 0], ["Te", "4i", 0.0357, 0, 0.3335], ["Te", "4i", 0.4618, 0, 0.6677], ["Te", "8j", 0.2138, 0.2513, 0.1639]]}}, "notes_on_the_results": {"notes": ["Through its 6 Te, each Pd shares edges with 4 Pd and 2 Pt. Through its 6 Te, Pt shares edges with 6 Pd.", "The strongest bonds, judged by their lengths, form layers, and the shortest contact between those is Te–Te at 3.35 Å.", "The relaxed crystal is itself among the listed phases, one from Alexandria.", "No lower state came from starting with parallel or opposed spins."]}, "run_times": {"relaxation_and_ground_state": ["The learned potential PET-MAD, first guess at the structure, which DFT may not use (12 atoms): 12 s on 4 vCPUs (Intel Xeon).", "Our DFT code, r²SCAN+rVV10 single point (12 atoms, 36 k-points, spin-polarised): 13 s on 4 vCPUs (AMD EPYC).", "Our DFT code, r²SCAN+rVV10 single point, 9 runs (light settings): from 8 s (12 atoms, 128 k-points) to 40 s (24 atoms, 64 k-points, spin-polarised) on 16 vCPUs (AMD EPYC), summing to 2.8 min.", "Our DFT code, r²SCAN+rVV10 relaxation, 2 runs (12 atoms): 35 s (144 k-points, 11 steps) and 36 s (288 k-points, 6 steps) on 16 vCPUs (AMD EPYC).", "Our DFT code, r²SCAN+rVV10 single point with band energies (12 atoms, 160 k-points, bands at 221 k-points): 32 s on 16 vCPUs (AMD EPYC).", "Our DFT code, r²SCAN+rVV10 single point with density of states (12 atoms, 64 k-points, 512-point k-mesh for the density of states): 33 s on 16 vCPUs (Intel Xeon).", "Our DFT code, r²SCAN+rVV10+SOC single point with density of states (12 atoms, 64 k-points, 512-point k-mesh for the density of states): 48 s on 16 vCPUs (AMD EPYC).", "Together these used 96 vCPU-minutes."]}}